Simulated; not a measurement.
{"formula": "CdC4N2H4Cl2", "space_group": "C2/m", "property": "doping limits", "method": {"name": "r²SCAN+rVV10 supercells of the charged native defects, at one k-point, corrected for their size, and set against HSE06's band edges", "program": "VASP 6.6.1, with our DFT code for the band edges and the permittivity, and pydefect 0.10.1 for the correction", "known_error": "Where two crystals' limits differed by 0.75 eV or more, the one with the lower value had reached the higher measured carrier density in 26 of 26 p-type pairs, mostly against three oxides, and 36 of 47 n-type ones, and in wide gaps the limits can be too hopeful by 0.7 eV or more."}, "notes": ["A limit is the Fermi level at which the first of these native defects costs nothing, and says nothing of whether a dopant dissolves or is shallow. The growth may be as rich in Cl as the element is at 0 K, and isn't limited by the hot gas.", "The remaining notes are on the crystal's structure and ground state.", "The gap in r²SCAN+rVV10 is typically 20 to 30% too narrow, by our tests."], "caution": "Some of these results are doubtful; see the notes after them.", "structure": {"cell": {"a": 11.722, "b": 7.524, "c": 3.725, "beta": 94.37}, "sites": [["Cd", "2a", 0, 0, 0], ["C", "8j", 0.0912, 0.4078, 0.9104], ["N", "4g", 0, 0.3164, 0], ["H", "8j", 0.1647, 0.3332, 0.8348], ["Cl", "4i", 0.1578, 0, 0.537]], "relaxed_in": "r²SCAN+rVV10", "starting_structure": "a measured one from the Crystallography Open Database"}, "values": {"host_band_gap_eV": 3.85, "p_type_limit_above_valence_band_eV": null, "n_type_limit_below_conduction_band_eV": null, "growth_for_these_limits": "the one that needs the least gas"}, "ground_state": {"method": "r²SCAN+rVV10", "program": "our DFT code", "energy_above_hull_meV_per_atom": 196, "magnetic_order": "none"}, "notes_on_the_results": {"notes": ["The limits are from vacancies of Cd, C, N, H and Cl; the vacancy of a whole C₄N₂H₄ group; interstitial Cd, C, N, H and Cl; the antisites Cd on C, Cd on N, Cd on H, Cd on Cl, C on Cd, C on N, C on H, C on Cl, N on Cd, N on C, N on H, N on Cl, H on Cd, H on C, H on N, H on Cl, Cl on Cd, Cl on C, Cl on N and Cl on H. Net charges are in brackets, with any spin. The elements' usual charges are no guide here, so each is taken with its electrons paired at growing charges of both signs, up to one that is too great for it, and beyond 4 only as far as its ions' full charges lead. Unpaired electrons are tried where one of those states has a level for them. A listed state needn't be the defect's stable one anywhere in the gap, and at a high charge may include carriers that the host traps beside it. A defect that rebuilds its bonds in a way that wasn't calculated may cost less, which would make a limit too hopeful. No group was calculated as an interstitial. The supercell has 78 atoms, and its images lie 9.9 Å apart. There, at one mean-value k-point, away from Γ, VASP relaxed 345 defect structures with PBEsol, and then, with r²SCAN+rVV10, each defect's best at each charge that it held. A relaxation stops, often at its first step in the second functional, once it is predicted to gain under 4 meV more in the first or 8 meV in the second, and that gain is counted. One that runs out of steps may have up to 50 meV left. The size correction (after Kumagai and Oba) uses a static permittivity of 4.3 to 5.3 by axis.", "Aligned by the mean electrostatic potential, HSE06's valence-band top lies 0.56 eV below r²SCAN+rVV10's, and its conduction-band bottom 0.48 eV above r²SCAN+rVV10's, whose gap is 2.81 eV with the supercell's settings. HSE06 can make a gap this wide too narrow, and both limits too hopeful. In our tests the limits were up to 0.7 eV too hopeful in main-group oxides and nitrides, and the gaps fell shortest in salts, while those of titanates and a tantalate were about right. The chemical potentials are bounded by the crystal's competing phases, calculated in our DFT code with r²SCAN+rVV10 at 0 K, and by H₂ and N₂ at 1000 K and 1 bar, with free energies from CODATA and the NIST-JANAF tables. Any lower form of its own formula is ignored. These energies put the crystal 194 meV per atom above its competing phases of other formulas, so it is taken as level with them, which narrows the chemical potentials' range or fixes them. No growth is in equilibrium with so unstable a crystal. Its own atoms' chemical potentials are on average 0.19 eV higher than those that are used, and one element's may be many times that, which could shift a limit either way.", "p-type limit: not settled, since the atoms didn't settle around H on Cl (2+), which might pin first. The structures that did settle put it at 1.34 eV or more, counted from the valence-band top into the gap. With the Fermi level at that value, the Cl vacancy (+) costs nothing. This is with chemical potentials, counted from the elements at 0 K, of −0.80 eV for Cd, 0.00 eV for C, 0.00 eV for N, −0.64 eV for H and −1.74 eV for Cl, in equilibrium with elemental C, solid CdCl₂ from the Materials Project, solid Cd(NH₃)₂Cl₂ from the Materials Project and solid NH₄CdCl₃ from the Materials Project. By these energies the crystal can't form from H₂ and N₂ at 1000 K and 1 bar (−0.71 eV for H and −1.03 eV for N), so the growth that needs the least of those gases is taken, whether or not it is the best. For p-type doping it is usually the worst.", "In that growth, with the Fermi level at the valence-band top, the formation energies, in the order in which the donors would pin it, are −1.34 eV for the Cl vacancy (+), −1.09 eV for interstitial H (+), −1.01 eV for N on C (+), −0.65 eV for Cd on H (+), −0.51 eV for the H vacancy (+), −0.90 eV for Cd on H (2+, spin 1/2), −0.51 eV for Cd on Cl (2+, spin 1/2), 0.03 eV for Cd on H (3+), 0.04 eV for Cd on Cl (+), 0.63 eV for C on H (2+, spin 1/2), 1.52 eV for C on H (3+), 1.35 eV for N on Cl (2+), 1.89 eV for N on H (2+), 2.06 eV for interstitial C (2+), 1.35 eV for N on H (+, spin 1/2), 1.44 eV for interstitial Cl (+), 4.53 eV for C on Cl (3+), 1.67 eV for the N vacancy (+), 5.14 eV for H on Cd (3+), 3.54 eV for C on Cl (2+, spin 1/2), 3.65 eV for C on Cd (2+), 1.99 eV for C on N (+), 2.02 eV for C on H (+), 2.03 eV for Cl on H (+, spin 1/2), 4.06 eV for the Cd vacancy (2+), 4.14 eV for H on Cd (2+, spin 1/2), 4.14 eV for Cl on N (2+), 2.12 eV for interstitial N (+), 2.60 eV for interstitial C (+, spin 1/2), 8.68 eV for Cl on Cd (3+), 6.52 eV for N on Cd (2+, spin 1/2), 6.63 eV for Cl on Cd (2+, spin 1/2), 3.70 eV for H on Cd (+), 3.72 eV for Cl on N (+, spin 1/2), 3.98 eV for C on Cl (+, spin 1), 4.24 eV for C on Cd (+, spin 1/2), 4.43 eV for the Cd vacancy (+, spin 1/2), 5.76 eV for N on Cd (+) and 6.04 eV for Cl on Cd (+). Where a defect costs more at a greater charge, by these energies it never takes that charge with the Fermi level in the gap. For the C vacancy (2+), interstitial Cd (2+), a lower form of interstitial C (2+), interstitial C (4+), Cd on C (2+), Cd on C (4+), Cd on N (+), Cd on N (3+), Cd on Cl (3+), a lower form of C on Cl (3+), H on C (+), H on C (3+), Cl on C (+), Cl on C (3+) and a lower form of Cl on N (2+) there is only a rough estimate from PBEsol, by which each would pin the Fermi level later. Around the Cl vacancy (+), its 2 nearest Cd (at first 2.62 Å away) move about 0.3 Å outwards, and its 4 nearest H (at first 2.74 to 2.87 Å away) move by under 0.05 Å on average.", "n-type limit: not settled, since the whole cell rearranged around one form of N on H (2−), which might pin first. The structures that did settle put it at −0.52 eV or more, counted from the conduction-band bottom into the gap. Only with the Fermi level at that value would the N vacancy (−) cost nothing. This is with chemical potentials, counted from the elements at 0 K, of −0.20 eV for Cd, 0.00 eV for C, 0.00 eV for N, −0.64 eV for H and −2.04 eV for Cl, in equilibrium with elemental C, solid CdCl₂ from the Materials Project, solid Cd(NH₃)₂Cl₂ from the Materials Project and solid CdCN₂ from the Materials Project. By these energies the crystal can't form from H₂ and N₂ at 1000 K and 1 bar (−0.71 eV for H and −1.03 eV for N), so the growth that needs the least of those gases is taken, whether or not it is the best. For p-type doping it is usually the worst.", "In that growth, with the Fermi level at the conduction-band bottom, the formation energies, in the order in which the acceptors would pin it, are 0.52 eV for the N vacancy (−), 0.65 eV for C on N (−), 0.75 eV for H on C (−), 1.52 eV for the Cd vacancy (2−), 0.76 eV for N on C (−), 0.81 eV for interstitial H (−), 2.02 eV for H on Cd (2−, spin 1/2), 2.12 eV for N on H (2−), 2.51 eV for the C vacancy (2−), 1.45 eV for H on Cd (−), 4.45 eV for Cl on Cd (3−), 1.51 eV for N on H (−, spin 1/2), 1.68 eV for the H vacancy (−), 3.67 eV for interstitial C (2−), 3.69 eV for H on N (2−), 1.85 eV for the C vacancy (−, spin 1/2), 1.90 eV for interstitial Cl (−), 4.34 eV for Cd on C (2−), 4.50 eV for N on Cl (2−), 4.66 eV for Cl on Cd (2−, spin 1/2), 7.15 eV for N on Cd (3−), 2.57 eV for interstitial N (−), 2.77 eV for Cd on N (−), 5.73 eV for N on Cd (2−, spin 1/2), 2.96 eV for interstitial C (−, spin 1/2), 3.28 eV for H on N (−, spin 1/2), 3.44 eV for N on Cl (−, spin 1/2), 3.55 eV for the Cd vacancy (−, spin 1/2), 3.84 eV for Cd on C (−, spin 1/2), 4.74 eV for N on Cd (−), 4.79 eV for Cl on Cd (−) and 5.86 eV for C on Cl (−, spin 1). Where a defect costs more at a greater charge, by these energies it never takes that charge with the Fermi level in the gap. For a lower form of interstitial N (−), a lower form of interstitial Cl (−), C on Cd (2−), C on H (−) and Cl on C (−) there is only a rough estimate from PBEsol, by which each would pin the Fermi level later. Around the N vacancy (−), its 2 nearest C (at first 1.33 Å away) move about 0.3 Å inwards, and two C have formed a bond of 1.42 Å.", "The Cd vacancy (4+), the Cd vacancy (3+), the C vacancy (4+), the N vacancy (3+), the N vacancy (2+), the H vacancy (3+), the H vacancy (2+), the Cl vacancy (3+), the Cl vacancy (2+), the C₄N₂H₄ vacancy (2+), the C₄N₂H₄ vacancy (+), interstitial Cd (4+), interstitial Cd (3+), interstitial N (3+), interstitial N (2+), interstitial H (3+), interstitial H (2+), interstitial Cl (3+), interstitial Cl (2+), Cd on N (5+), Cd on N (4+), C on Cd (4+), C on Cd (3+), C on N (3+), C on N (2+), C on Cl (5+), C on Cl (4+), N on Cd (3+), N on C (3+), N on C (2+), N on H (4+), N on H (3+), N on Cl (4+), N on Cl (3+), H on N (2+), H on N (+), H on Cl (4+), H on Cl (3+), Cl on N (4+), Cl on N (3+) and Cl on H (2+) are left out, since each doesn't hold that charge here, and takes electrons from the valence band or from distant atoms. The Cd vacancy (4−), the Cd vacancy (3−), the C vacancy (4−), the C vacancy (3−), the N vacancy (3−), the N vacancy (2−), the H vacancy (3−), the H vacancy (2−), the Cl vacancy (−), the C₄N₂H₄ vacancy (2−), the C₄N₂H₄ vacancy (−), interstitial Cd (2−), interstitial Cd (−), interstitial C (4−), interstitial C (3−), interstitial N (3−), interstitial N (2−), interstitial H (3−), interstitial H (2−), interstitial Cl (3−), interstitial Cl (2−), Cd on C (4−), Cd on C (3−), Cd on N (3−), Cd on N (2−), Cd on H (−), Cd on Cl (−), C on Cd (4−), C on Cd (3−), C on N (3−), C on N (2−), C on H (3−), C on H (2−), C on Cl (3−), C on Cl (2−), N on Cd (5−), N on Cd (4−), N on C (3−), N on C (2−), N on H (4−), N on H (3−), N on Cl (4−), N on Cl (3−), H on Cd (3−), H on C (3−), H on C (2−), H on N (4−), H on N (3−), H on Cl (2−), H on Cl (−), Cl on C (3−), Cl on N (2−), Cl on N (−), Cl on H (2−) and Cl on H (−) are left out, since each doesn't hold that charge here, and gives electrons to the conduction band or to distant atoms. Whether a defect holds a charge was tested only in PBEsol or r²SCAN, so a state that is left out might be held with the Fermi level between r²SCAN's band edge and HSE06's. One of the runs for N on Cd (3−) gave no usable energy, so a cheaper form may have been missed. A hole or an electron in a wide orbital that is made of a band's own states is taken to move with that band's edge from r²SCAN to HSE06. The formation energies above include that change, which is 0.56 eV for N on Cd (2+, spin 1/2), 1.13 eV for Cl on Cd (3+), 0.56 eV for Cl on H (+, spin 1/2), 0.96 eV for Cd on N (−) and 0.48 eV for H on Cd (2−, spin 1/2)."]}, "run_times": {"this_property": ["Our DFT code, r²SCAN single point, 2 runs (13 atoms): 7 s (54 k-points) and 14 s (240 k-points) on 4 vCPUs (AMD EPYC).", "Our DFT code, r²SCAN single point with band energies (13 atoms, 54 k-points, bands at 118 k-points): 6 s on 16 vCPUs (AMD EPYC).", "Our DFT code, r²SCAN single point with band energies, 2 runs (13 atoms, 54 k-points): 6 s (bands at 35 k-points) and 6 s (bands at 15 k-points) on 4 vCPUs (AMD EPYC).", "Our DFT code, HSE06 single point with band energies (13 atoms, 54 k-points, bands at 4 k-points): 40 s on 16 vCPUs (Intel Xeon).", "Our DFT code, r²SCAN single point with band energies (13 atoms, 135 k-points, bands at 4 k-points): 11 s on 4 vCPUs (AMD EPYC).", "Our DFT code, r²SCAN DFPT Γ-point phonons, permittivity and Born charges with their ground state (13 atoms, 54 k-points, further k-points of its own for the field's response): 19 s on 16 vCPUs (AMD EPYC).", "pydefect, finite-size charge corrections, 419 runs: 2 to 3 s each on 4 vCPUs, summing to 18 min.", "Our DFT code, r²SCAN DFPT permittivity and Born charges with their ground state (13 atoms, 54 k-points, further k-points of its own for the field's response): 9 s on 16 vCPUs (AMD EPYC).", "Our DFT code, RPA@r²SCAN dielectric matrix at one q-point with its ground state (13 atoms, 3 k-points, 683 empty bands, 150 eV screening cutoff): 6 s on 16 vCPUs (AMD EPYC).", "Our DFT code, DD-RSH-CAM single point (13 atoms, 54 k-points): 16 s on 16 vCPUs (AMD EPYC).", "Our DFT code, DD-RSH-CAM's screened stand-in single point with band energies (13 atoms, 54 k-points, bands at 4 k-points): 89 s on 16 vCPUs (Intel Xeon).", "Its runs, timed or not, include those on the perfect crystal, and any on an element, but not those behind its hull of competing phases."]}}